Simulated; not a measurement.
{"step": "CoHCl* → CoCl* + H*", "face": "Co(0001)", "about": "Part of a network of reactions for the thermal atomic layer deposition of Co on itself. The slab was cut from the crystal at rev-vdW-DF2's lattice (a = 2.478, c = 4.003 Å), and is 6.0 Å thick, with its lowest 50% of atoms held. It's a magnet in rev-vdW-DF2, with up to 1.7 μB on an atom, and the learned potentials that proposed its structures take no spin. In rev-vdW-DF2's tests of this slab with Cl, CO and an adatom, a finer k-mesh than the energies' moved an energy of adsorption by up to 0.02 eV (1.2%), a wider cell (where the site was the same) by 0.01 eV (0.7%), and more held layers by 0.02 eV (0.9%), where the percentages are of those energies' mean size. r²SCAN+rVV10 makes the clean slab a stronger magnet than rev-vdW-DF2 does (1.80 μB an atom against 1.67), and can stand apart on it: counted from CH₄ and H₂, it puts a C atom 0.67 eV higher, against at most 0.13 on the pure metals without spin.", "method": "Plane-wave PAW DFT in our DFT code. rev-vdW-DF2 made the structures and vibrations, from starts that learned potentials proposed, and r²SCAN+rVV10, optB88-vdW and RPBE are single points on those structures. optB88-vdW is close kin to rev-vdW-DF2, so their agreement shows little, and RPBE has no dispersion, so it binds large fragments too weakly. A star marks what is adsorbed. Each fragment is alone in its cell on a clean face, where a film that grows is crowded and rough. Energies are electronic, with no zero-point energy unless they say so. The slab is Co64, with its lowest 32 atoms held, in a cell of 0.85 nm² by 22.5 Å, with a dipole correction. Its k-mesh is 2×2 shifted for structures and 3×3 shifted for energies, which are extrapolated from a Gaussian smearing of 0.2 eV. Each energy had a search for lower electronic states. rev-vdW-DF2's also tested for a magnet, and the other methods have spin only where it found one. Wavenumbers are with the slab held still, so by the reduced mass the stretch of a bond to one of its atoms is too low, by up to about half where that atom is much the lighter. Reactants and products are each at their lowest found, and apart, from runs that aren't among those timed here. Atoms count as bonded within 1.22 times the sum of their covalent radii plus 0.1 Å, and hollows of different stacking aren't told apart.", "search": "The learned potential PET-MAD began 18 scans and 40 guesses with the bonds half made, and refined the lowest, which it also tried at 24 other places. Another learned potential climbed from 32 copies of the lowest tops. DFT tried 4 of the lowest paths, and a lower one may exist. Moves between sites and conformers are taken to be faster than the step. One calculator jumped between all these structures, which is the likely cause of any warning on its trajectory's energy.", "known_errors": ["Against 15 barriers of small molecules on Ru, Rh, Ir and NiAl, derived from measurements (three are those of functionals that match molecular beams, one of them RPBE), the mean absolute error was 0.41 eV (46% of the mean size) in rev-vdW-DF2, 0.50 (55%) in r²SCAN+rVV10, 0.35 (39%) in optB88-vdW and 0.16 (18%) in RPBE. On average rev-vdW-DF2 put the 7 from the gas 0.56 eV (77%) too low, the 5 splittings on the surface 0.29 eV (31%) too low and the 3 recombinations 0.28 eV (22%) too high. In rev-vdW-DF2, 29 differences between them of over 0.2 eV (0.87 on average) were 58% off, and 86% had the right sign. So rev-vdW-DF2 missed our pass mark (0.2 eV and 25%, with differences under 50% off and 85% right in sign). RPBE met it. Trends between faces are barely tested. No measured case had a halogen, a precursor or a large ligand, or was on Mo or a silicide.", "In all 26 whole reactions that were checked against tabulated enthalpies (of metal halides, carbonyls and RuO₄), all four methods put the way from the gaseous precursor to the film too far uphill, by a mean 1.6 to 1.9 eV a molecule (47% to 57% of the mean size). Their spread doesn't show this error, and how it's shared among the steps is unknown.", "A random 162 steps were searched again on PET-MAD alone, about three times as hard and from another seed. In rev-vdW-DF2 its top was over 0.1 eV lower (about 14% of a typical barrier) in 24, and that much higher in 11. Only 10 of the lower ones were converged saddles that lead to the products, and those were at most 0.5 eV lower.", "As a test of the program alone, VASP made r²SCAN+rVV10 single points on the same structures for 1099 steps of smaller fragments without spin. Its barriers differed from our DFT code's by a mean 0.004 eV (0.6% of their mean size), and by at most 0.03."], "outcome": "The top is a saddle that was converged on DFT's forces, with a negative curvature along its mode. DFT relaxations from its two sides gave the structures before and after it. Those could stop at 0.05 eV/Å, so either may be a shelf and no true minimum.", "top_above_the_reactants_eV": {"rev-vdW-DF2": 0.2, "r²SCAN+rVV10": 0.06, "optB88-vdW": 0.21, "RPBE": 0.18, "range": "0.15 eV, 92% of their mean size (0.15 eV without RPBE)"}, "reaction_energy_eV": {"rev-vdW-DF2": -0.05, "r²SCAN+rVV10": -0.27, "optB88-vdW": -0.04, "RPBE": -0.34, "range": "0.30 eV, 171% of their mean size (0.23 eV without RPBE)", "signs": "agree"}, "rates": {"about": "By transition-state theory, at kT/h over the highest in free energy of the top and the two sides, with no tunnelling, diffusion or count of equivalent paths. Where two fragments meet, a constant is per site, and is to be multiplied by both coverages. The adsorbate's atoms vibrate harmonically on a rigid slab, with imaginary modes and those under 50 cm⁻¹ raised to that, which understates the entropy of what is loosely bound.", "°C": [200, 300, 400], "forward": {"rev-vdW-DF2_zero_point_change_to_the_top_eV": -0.05, "rev-vdW-DF2_prefactor_over_the_top_at_300_°C_per_s": "9.7e+12", "log10_rate_constant_per_s": {"rev-vdW-DF2": [11.4, 11.7, 11.9], "r²SCAN+rVV10": [12.9, 12.9, 13.0], "optB88-vdW": [11.2, 11.6, 11.8], "RPBE": [11.5, 11.8, 12.1], "range": [1.7, 1.3, 1.2], "range_without_RPBE": [1.7, 1.3, 1.2]}}, "backward": {"rev-vdW-DF2_zero_point_change_to_the_top_eV": -0.05, "rev-vdW-DF2_prefactor_over_the_top_at_300_°C_per_s": "9.4e+12", "log10_rate_constant_per_s": {"rev-vdW-DF2": [10.8, 11.3, 11.6], "r²SCAN+rVV10": [10.0, 10.5, 11.0], "optB88-vdW": [10.7, 11.2, 11.5], "RPBE": [7.9, 8.8, 9.5], "range": [2.9, 2.5, 2.1], "range_without_RPBE": [0.8, 0.8, 0.6]}}}, "in_rev-vdW-DF2": {"apart": {"CoHCl*": "Co to 3 Co; Cl to 1 Co; H to 1 Co", "CoCl*": "Co to 3 Co", "H*": "H to 3 Co"}, "along_the_path": {"before": {"eV_against_the_top_on_the_structures_mesh": -0.21, "parting_Co1–H3_Å": 1.62, "bonded": "Co to 3 Co; Cl to 1 Co; H to 1 Co"}, "top": {"eV_against_the_top_on_the_structures_mesh": 0.0, "parting_Co1–H3_Å": 2.31, "bonded": "Co to 3 Co; Cl to 1 Co; H to 2 Co"}, "after": {"eV_against_the_top_on_the_structures_mesh": -0.1, "parting_Co1–H3_Å": 3.12, "bonded": "Co to 4 Co; Cl to 1 Co; H to 3 Co"}}, "at_the_top": {"bonds_to_the_slab_Å": {"Co1–Co(s)": [2.2, 2.27, 2.39], "Cl2–Co(s)": [2.42], "H3–Co(s)": [1.63, 1.79]}, "own_bonds_Å": {"Co1–Cl2": 2.21}, "bader_charge_e": -0.45, "bader_charges_e": {"Co1": 0.35, "Cl2": -0.53, "H3": -0.28}, "work_function_eV": {"clean": 5.21, "with_it": 5.13}, "d_band_centre_of_the_bonded_atoms_when_clean_eV": -1.39, "moment_of_the_cell_μB": {"clean": 106.89, "with_it": 108.3}, "largest_move_of_a_slab_atom_Å": 0.17, "wavenumbers_cm-1": "496i 42 59 118 128 216 293 732 1328", "structure_Å": "Co1 0.00 0.00 1.69; Cl2 -1.66 1.20 2.53; H3 1.22 -1.90 1.21; Co(s) -1.00 -0.86 -0.07; Co(s) 1.58 -0.78 0.07; Co(s) 0.36 1.43 -0.04; Co(s) -2.14 1.35 0.17; Co(s) 0.32 -2.92 0.04"}}, "run_times": ["a search for a fragment's poses with the learned potential PET-MAD (67 atoms): 144 s on 16 vCPUs (AMD EPYC).", "a search for a step's saddles with the learned potential PET-MAD (67 atoms): 322 s on 16 vCPUs (AMD EPYC).", "rev-vdW-DF2 search for a saddle and its ends in our DFT code, with the learned potential PET-MAD choosing the steps, 2 runs (67 atoms): 486 to 1,074 s each on 16 vCPUs (AMD EPYC).", "rev-vdW-DF2 relaxation of a slab in our DFT code (64 atoms): 82 s on 16 vCPUs (Intel Xeon).", "rev-vdW-DF2 single point on a slab in our DFT code, with a search for lower electronic states, 3 runs (64 to 67 atoms): 138 to 313 s each on 16 vCPUs (Intel Xeon).", "r²SCAN+rVV10 single point on a slab in our DFT code, with a search for lower electronic states, 2 runs (64 to 67 atoms): 241 to 464 s each on 16 vCPUs (AMD EPYC, Intel Xeon).", "optB88-vdW single point on a slab in our DFT code, with a search for lower electronic states, 2 runs (64 to 67 atoms): 202 to 277 s each on 16 vCPUs (AMD EPYC, Intel Xeon).", "RPBE single point on a slab in our DFT code, with a search for lower electronic states, 2 runs (64 to 67 atoms): 121 to 124 s each on 16 vCPUs (AMD EPYC).", "searches for saddles and their ends with a learned potential, and not DFT (67 atoms): 17 s on one shared H100.", "rev-vdW-DF2 force constants of an adsorbate by finite differences in our DFT code (67 atoms): 1,070 s on 16 vCPUs (Intel Xeon)."]}